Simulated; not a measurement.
{"formula": "Ti8CN7", "space_group": "Fm-3m", "property": "electron–phonon coupling and superconductivity", "method": {"name": "Harmonic phonons and their coupling to the electrons by linear response in r²SCAN, without spin–orbit coupling, and then the isotropic Eliashberg equations, with an assumed μ* of 0.13, the conventional value (arXiv:cond-mat/9604124), which we take at the phonons' root mean square energy", "program": "dft", "known_error": "In our tests on 39 superconductors it gave 0.3 to 5.5 times the measured transition temperature, and typically 1.3 times, on 20 its λ was typically 1.5 times the value inferred from experiment, and a few metals that hardly superconduct, or don't, got transitions of up to 12 K."}, "notes": ["The mesh of phonons stands for a supercell 12 Å wide. The electrons' smearing of 0.4 eV, with which the phonons were calculated, can hide a weak charge-density wave.", "Our own script gets the gap at 0 K, which is Δ and not 2Δ, from the isotropic transition by Mitrović's fit, the coherence length from that gap, and the penetration depth from λ and the plasma energy, as means over directions for a crystal without defects."], "structure": {"cell": {"a": 8.488}, "sites": [["Ti", "8c", 0.25, 0.25, 0.25], ["Ti", "24e", 0.2475, 0, 0], ["C", "4a", 0, 0, 0], ["N", "4b", 0.5, 0.5, 0.5], ["N", "24d", 0, 0.25, 0.25]], "relaxed_in": "r²SCAN", "starting_structure": "an ordered model of a disordered alloy, made by putting other elements into a structure from the Materials Project or the Crystallography Open Database and relaxing it with the learned potential PET-OMat"}, "values": {"electron_phonon_coupling_lambda": 0.63, "lambda_by_the_element_that_moves": {"Ti": 0.46, "C": 0.02, "N": 0.16}, "three_lowest_branches_share_of_lambda_percent": 13, "most_strongly_coupled_share_of_the_zone_that_gives_half_of_lambda_percent": 42, "superconducting_temperature_K": 7.4, "superconducting_temperature_at_other_mu_star_K": {"0.10": 10, "0.16": 4.9}, "superconducting_temperature_anisotropic_K": 7.8, "superconducting_temperature_by_mcmillans_formula_K": 8.2, "superconducting_temperature_by_allen_and_dynes_formula_K": 8.4, "superconducting_gap_meV": 1.1, "gap_spread_percent": 39, "london_penetration_depth_nm": 42, "coherence_length_nm": 66, "sommerfeld_coefficient_with_phonon_enhancement_mJ_per_K2_per_mol_of_formula_units": 24, "states_of_both_spins_at_fermi_level_per_eV_per_atom": 0.38, "plasma_energy_eV": 6.0, "root_mean_square_fermi_speed_1e6_m_per_s": 0.59, "coupling_weighted_logarithmic_mean_phonon_energy_meV": 36, "coupling_weighted_root_mean_square_phonon_energy_meV": 44, "lambda_times_mean_square_phonon_energy_meV2": 1200, "phonon_energy_below_which_half_of_lambda_lies_meV": 33, "highest_phonon_energy_meV": 84}, "ground_state": {"method": "r²SCAN", "program": "dft", "energy_above_hull_meV_per_atom": 1, "magnetic_order": "none"}, "notes_on_the_results": {"notes": ["The anisotropic transition temperature is from equations that let the gap vary over the Fermi surface, and follow the density of states away from the Fermi level. At a quarter of that temperature, the middle 90% of the states at the Fermi level have gaps of 0.93 to 1.38 meV, a spread of 39% of their mean.", "With an eighth of the points on the mesh for the Fermi surface, λ comes out within 1%, and the transition 0.2 K lower. The full mesh's density of states is within 3% of the converged one. The phonons' own mesh wasn't refined."]}, "run_times": {"this_property": ["r²SCAN single point, 2 runs (16 atoms): 6 s (4×4×4 k-mesh) and 11 s (8×8×8 k-mesh) on 4 vCPUs (AMD EPYC).", "r²SCAN relaxation (16 atoms, 6×6×6 k-mesh, 4 steps): 10 s on 4 vCPUs (AMD EPYC).", "r²SCAN relaxation (16 atoms, 8×8×8 k-mesh, 5 steps): 9 s on 16 vCPUs (AMD EPYC).", "r²SCAN DFPT electron–phonon coupling with its ground state, Boltzmann resistivity and Eliashberg equations (16 atoms, 6×6×6 k-mesh, 2×2×2 q-mesh, 14×14×14 fine k- and q-mesh): 45 min on 60 vCPUs (Intel Xeon).", "Together these used 45 vCPU-hours."]}}